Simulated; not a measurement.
{"material": "amorphous SiO₂/largely crystalline HfO₂ with an oxide layer of Ge", "family": "dipole layers between amorphous silica and largely crystalline hafnia", "design": {"dopant": "Ge", "codopant": null, "share": 50}, "added_cations_1e14_per_cm2": {"Ge": 7.26}, "method": "Learned potentials made this structure. NEP89 quenched the two films, and PET-MAD relaxed them, and then, with every mass set to 25 u, melted the middle of the stack at 5000 K, held it at 3200 K for 4.5 ps, cooled it to 1400 K in 9 ps and then to 100 K, and relaxed it. r²SCAN at 500 eV (PAW, Γ point, dipole correction) then relaxed it for up to 12 steps, towards 0.12 eV/Å. Atoms tagged 0 stayed where the potentials put them, and those tagged 2 moved as one body. The undoped stacks' and crystalline oxides' values were calculated beforehand in the DFT code, with the same PAW files. A threshold shift is the vacuum step of a blank, which is the same stack with a layer of HfO₂, less this stack's.", "check_against_measurements": "This method missed its check: for six elements, differences between mean shifts were 0.32 V off, where 0.25 was allowed and predicting no change gives 0.44. That supports a large change's direction, and not its size. The other quantities are unchecked. No measured shift was compared for Ge.", "limits": "There is no silicon channel, gate metal or fixed charge, and the layer was put at the interface by hand. The potentials have no explicit long-range electrostatics. PET-MAD's energies favour large dipoles more than r²SCAN's do, so it probably exaggerates differences between layers. The slab's free faces can set its gap. The melt's height is fixed by an assumed volume for each oxide, which the added thickness mostly repeats.", "note": "This is one small glass. Its step scatters from glass to glass by 0.6 to 1.2 V, depending on the layer, so only the mean of many is a prediction. A state's shares are as the DFT code divides it among the atoms, and another division would give other shares.", "zero_of_the_shifts": "The blank only adds HfO₂ to HfO₂, which should shift nothing, yet its vacuum step lies 0.26 ± 0.05 V from that of the stack with no layer, for an unknown cause. So the zero of these shifts is unsure by about that much, and those from the blank were mostly more negative than the measured ones.", "threshold_shift_of_all_cells_V": {"mean": 0.011, "standard_error": 0.078, "cells": 122, "mean_from_the_stack_with_no_layer": 0.277}, "r2SCAN": {"vacuum_step_hafnia_less_silica_eV": -1.714, "slab_gap_eV": 4.089, "highest_filled_state_shares": {"Si": 0.0, "O": 0.95, "Hf": 0.03, "Ge": 0.01}, "lowest_empty_state_shares": {"Si": 0.01, "O": 0.57, "Hf": 0.15, "Ge": 0.27}, "threshold_shift_V": 0.098, "largest_force_left_eV_per_angstrom": 0.097, "dopants": {"Ge": {"effective_coordination_number": 4.05, "oxygen_bond_angstrom": 1.766, "share_of_its_oxygens_on_Si": 0.26, "share_of_its_oxygens_on_Hf": 0.39}}, "Si_O_Si_bridges": 45, "oxygens_on_one_Si": 6, "O_O_bonds": 0}, "structure_from_the_learned_potentials": {"cell_angstrom": [10.5, 10.5, 29.0], "elements": "Si O Si O O O O O O Si O O O O Si Si O Si O Si O O O O Si O Si Si O O Si O O Si Si Si O O O Si O Si O O O Si Si Si Si O O O O O O O O O O O Si Si O O Si O O Si O O O O Hf O O O O O O O O O O O Hf Hf Hf O Hf O O O O O Hf Hf O O Hf O Hf O O O Hf O O O O Hf Hf O O Hf O O O O Hf Hf O O Hf Hf O O Hf O O Hf O O O Hf Hf O O O Hf O Hf O Hf O O O Ge O Ge Ge O O O O O Ge Ge Ge O O O O O Ge O Ge O O", "tags": "111010101100101011100001100001100000100110101101111001101110001000011100111121222112111212221112212122221211222122212111211211122111122112212222111111111111111111111111", "positions_angstrom": [[6.264, 9.855, 10.862], [0.065, 0.842, 10.366], [2.512, 8.711, 11.628], [9.895, 1.526, 6.161], [6.397, 2.534, 12.185], [2.95, 8.216, 5.439], [3.694, 8.342, 12.67], [3.954, 6.67, 8.863], [9.023, 2.707, 12.245], [10.201, 2.948, 13.297], [7.539, 0.433, 5.392], [5.524, 9.154, 5.364], [1.407, 7.505, 11.716], [8.316, 4.594, 7.804], [7.476, 8.36, 13.266], [4.426, 3.384, 8.686], [3.954, 2.243, 12.859], [7.239, 4.54, 8.992], [2.046, 2.092, 10.522], [0.412, 2.685, 6.704], [1.203, 8.597, 7.35], [1.874, 0.763, 8.328], [1.94, 2.366, 6.287], [7.399, 5.935, 9.858], [8.237, 6.057, 11.269], [10.326, 4.081, 6.139], [7.068, 9.426, 5.834], [8.041, 10.284, 8.433], [0.317, 2.795, 8.332], [5.55, 8.619, 10.049], [1.234, 1.063, 11.54], [9.375, 7.399, 7.384], [2.1, 6.208, 6.933], [9.219, 7.242, 5.767], [4.06, 9.236, 6.093], [2.875, 1.327, 7.138], [0.834, 1.893, 12.83], [3.12, 4.274, 8.358], [8.546, 5.795, 5.442], [7.671, 3.34, 11.661], [6.934, 9.565, 12.309], [1.636, 7.568, 6.16], [8.082, 7.378, 12.14], [5.764, 4.244, 8.333], [7.657, 3.361, 10.039], [4.967, 2.078, 11.574], [8.265, 1.59, 6.269], [4.237, 8.26, 9.142], [0.559, 6.828, 10.502], [4.6, 2.993, 10.275], [7.538, 10.27, 9.943], [0.289, 7.352, 5.234], [3.415, 0.221, 6.094], [9.833, 5.896, 10.981], [3.007, 8.786, 10.077], [9.588, 9.929, 8.098], [0.679, 8.612, 16.271], [5.155, 0.538, 11.053], [9.832, 2.458, 14.792], [7.849, 1.303, 7.848], [10.303, 8.498, 8.147], [2.657, 5.803, 8.408], [1.495, 5.954, 9.52], [7.112, 9.356, 7.466], [8.732, 4.411, 6.26], [4.313, 8.902, 7.644], [8.168, 8.371, 5.232], [0.995, 1.692, 9.304], [1.886, 10.164, 12.002], [10.443, 8.08, 9.682], [4.19, 2.051, 7.784], [7.878, 3.098, 5.768], [4.238, 9.961, 18.585], [5.918, 5.884, 18.244], [9.477, 5.915, 18.2], [5.776, 8.681, 18.135], [0.697, 4.258, 23.767], [2.443, 3.67, 18.184], [4.199, 4.258, 23.767], [0.698, 9.507, 23.767], [9.45, 1.849, 21.758], [4.249, 0.739, 20.184], [8.762, 8.365, 17.33], [7.699, 9.506, 23.766], [7.527, 9.905, 18.134], [4.199, 4.707, 18.447], [5.948, 7.344, 19.631], [4.2, 9.507, 23.767], [2.377, 7.414, 19.607], [5.95, 9.824, 21.947], [5.947, 1.851, 21.758], [9.45, 9.824, 21.946], [4.087, 8.504, 19.989], [4.356, 1.432, 15.842], [0.583, 4.576, 18.474], [2.448, 8.356, 23.338], [4.196, 7.066, 23.705], [0.811, 5.971, 20.046], [9.45, 3.107, 23.34], [2.491, 6.321, 17.776], [4.199, 5.692, 22.237], [7.701, 4.257, 23.768], [7.701, 7.065, 23.708], [4.2, 1.817, 23.714], [9.376, 7.352, 19.605], [2.449, 4.576, 21.949], [4.761, 4.037, 15.152], [5.126, 10.273, 14.083], [9.45, 4.571, 21.945], [5.949, 3.106, 23.34], [9.45, 8.356, 23.338], [7.622, 0.728, 20.081], [0.699, 7.065, 23.711], [4.2, 0.445, 22.242], [2.443, 7.102, 21.753], [4.04, 5.97, 20.027], [0.7, 1.816, 23.713], [4.283, 3.292, 19.875], [7.774, 4.728, 18.312], [0.86, 10.213, 18.119], [2.451, 1.854, 21.759], [2.644, 0.752, 18.293], [9.388, 1.944, 19.619], [2.449, 3.108, 23.342], [0.747, 0.708, 20.007], [2.584, 8.797, 17.872], [2.461, 2.173, 19.694], [5.95, 4.574, 21.949], [5.95, 7.1, 21.755], [5.969, 2.071, 19.651], [7.706, 5.993, 20.086], [0.664, 3.196, 19.943], [7.604, 3.251, 19.732], [7.7, 0.442, 22.24], [0.699, 5.694, 22.237], [9.365, 0.365, 18.287], [0.575, 4.298, 16.325], [7.699, 1.815, 23.709], [0.701, 0.444, 22.24], [0.567, 8.494, 19.407], [7.701, 5.691, 22.238], [9.452, 7.099, 21.755], [5.949, 8.357, 23.337], [2.45, 9.828, 21.95], [7.669, 4.864, 12.203], [3.744, 8.298, 15.606], [3.846, 2.594, 14.593], [0.241, 4.502, 13.465], [4.634, 8.599, 14.12], [0.748, 2.557, 15.807], [7.739, 8.502, 19.713], [5.846, 0.719, 18.176], [7.535, 4.631, 16.297], [7.041, 10.109, 16.17], [1.918, 6.424, 15.053], [9.478, 8.085, 15.764], [5.917, 0.637, 15.401], [6.257, 3.545, 15.974], [2.187, 2.923, 14.882], [0.759, 1.179, 16.753], [9.457, 3.362, 18.138], [8.656, 8.765, 14.338], [6.16, 7.72, 14.018], [0.488, 5.439, 14.928], [6.834, 2.127, 15.127], [2.289, 7.609, 16.373], [5.747, 3.39, 17.756], [9.596, 6.429, 15.222]]}, "structure_after_r2SCAN": {"cell_angstrom": [10.5, 10.5, 29.0], "elements": "Si O Si O O O O O O Si O O O O Si Si O Si O Si O O O O Si O Si Si O O Si O O Si Si Si O O O Si O Si O O O Si Si Si Si O O O O O O O O O O O Si Si O O Si O O Si O O O O Hf O O O O O O O O O O O Hf Hf Hf O Hf O O O O O Hf Hf O O Hf O Hf O O O Hf O O O O Hf Hf O O Hf O O O O Hf Hf O O Hf Hf O O Hf O O Hf O O O Hf Hf O O O Hf O Hf O Hf O O O Ge O Ge Ge O O O O O Ge Ge Ge O O O O O Ge O Ge O O", "tags": "111010101100101011100001100001100000100110101101111001101110001000011100111121222112111212221112212122221211222122212111211211122111122112212222111111111111111111111111", "positions_angstrom": [[6.209, 9.842, 10.815], [0.032, 0.741, 10.294], [2.435, 8.62, 11.563], [9.895, 1.526, 6.161], [6.24, 2.534, 12.172], [2.95, 8.216, 5.439], [3.626, 8.147, 12.539], [3.954, 6.67, 8.863], [8.865, 2.519, 12.092], [9.998, 2.778, 13.174], [7.539, 0.433, 5.392], [5.524, 9.154, 5.364], [1.316, 7.442, 11.69], [8.316, 4.594, 7.804], [7.315, 8.282, 13.192], [4.426, 3.384, 8.686], [3.765, 2.095, 12.761], [7.226, 4.52, 8.97], [1.961, 2.051, 10.562], [0.412, 2.685, 6.704], [1.203, 8.597, 7.35], [1.874, 0.763, 8.328], [1.94, 2.366, 6.287], [7.347, 5.897, 9.846], [8.182, 5.991, 11.248], [10.326, 4.081, 6.139], [7.068, 9.426, 5.834], [8.041, 10.284, 8.433], [0.317, 2.795, 8.332], [5.51, 8.596, 10.029], [1.152, 0.949, 11.506], [9.375, 7.399, 7.384], [2.1, 6.208, 6.933], [9.219, 7.242, 5.767], [4.06, 9.236, 6.093], [2.875, 1.327, 7.138], [0.645, 1.702, 12.806], [3.12, 4.274, 8.358], [8.546, 5.795, 5.442], [7.54, 3.269, 11.605], [6.796, 9.526, 12.288], [1.636, 7.568, 6.16], [7.965, 7.33, 12.07], [5.764, 4.244, 8.333], [7.556, 3.306, 9.993], [4.844, 2.03, 11.525], [8.265, 1.59, 6.269], [4.203, 8.255, 9.126], [0.495, 6.774, 10.463], [4.512, 2.996, 10.266], [7.518, 10.246, 9.941], [0.289, 7.352, 5.234], [3.415, 0.221, 6.094], [9.773, 5.844, 10.944], [2.936, 8.754, 10.022], [9.588, 9.929, 8.098], [0.391, 8.448, 16.121], [5.095, 0.522, 10.955], [9.542, 2.343, 14.657], [7.849, 1.303, 7.848], [10.303, 8.498, 8.147], [2.657, 5.803, 8.408], [1.468, 5.931, 9.495], [7.112, 9.356, 7.466], [8.732, 4.411, 6.26], [4.313, 8.902, 7.644], [8.168, 8.371, 5.232], [0.966, 1.665, 9.297], [1.845, 10.074, 11.978], [10.404, 8.054, 9.674], [4.19, 2.051, 7.784], [7.878, 3.098, 5.768], [3.886, 9.788, 18.396], [5.543, 5.702, 18.068], [9.116, 5.748, 18.017], [5.43, 8.506, 17.958], [0.312, 4.124, 23.565], [2.067, 3.477, 17.997], [3.813, 4.124, 23.565], [0.312, 9.373, 23.566], [9.064, 1.715, 21.556], [3.888, 0.589, 19.98], [8.489, 8.196, 17.225], [7.313, 9.372, 23.565], [7.181, 9.739, 17.988], [3.823, 4.535, 18.244], [5.58, 7.171, 19.435], [3.814, 9.373, 23.565], [2.022, 7.249, 19.42], [5.564, 9.69, 21.746], [5.561, 1.717, 21.556], [9.064, 9.69, 21.745], [3.725, 8.347, 19.81], [4.024, 1.249, 15.714], [0.222, 4.418, 18.308], [2.062, 8.222, 23.136], [3.81, 6.932, 23.503], [0.442, 5.821, 19.855], [9.064, 2.973, 23.138], [2.141, 6.131, 17.592], [3.814, 5.558, 22.035], [7.315, 4.123, 23.566], [7.316, 6.931, 23.506], [3.814, 1.683, 23.512], [9.018, 7.206, 19.39], [2.063, 4.442, 21.747], [4.454, 3.884, 15.0], [4.848, 10.096, 13.978], [9.064, 4.437, 21.743], [5.564, 2.972, 23.139], [9.064, 8.222, 23.136], [7.242, 0.569, 19.876], [0.313, 6.931, 23.509], [3.815, 0.311, 22.04], [2.057, 6.968, 21.552], [3.656, 5.804, 19.827], [0.314, 1.682, 23.511], [3.908, 3.134, 19.674], [7.421, 4.563, 18.135], [0.494, 10.031, 17.915], [2.065, 1.72, 21.557], [2.268, 0.544, 18.131], [9.026, 1.786, 19.42], [2.063, 2.974, 23.14], [0.365, 0.554, 19.813], [2.264, 8.604, 17.678], [2.084, 2.002, 19.493], [5.564, 4.44, 21.747], [5.564, 6.966, 21.554], [5.591, 1.917, 19.442], [7.337, 5.841, 19.883], [0.292, 3.036, 19.766], [7.232, 3.087, 19.544], [7.314, 0.308, 22.038], [0.313, 5.56, 22.036], [9.01, 0.203, 18.105], [0.242, 4.174, 16.176], [7.313, 1.681, 23.508], [0.315, 0.31, 22.039], [0.223, 8.333, 19.223], [7.316, 5.557, 22.036], [9.066, 6.965, 21.554], [5.563, 8.223, 23.135], [2.064, 9.694, 21.748], [7.638, 4.78, 12.176], [3.523, 8.052, 15.48], [3.55, 2.431, 14.478], [0.024, 4.338, 13.313], [4.465, 8.4, 14.033], [0.451, 2.431, 15.681], [7.372, 8.339, 19.55], [5.491, 0.551, 17.971], [7.201, 4.501, 16.126], [6.732, 9.908, 16.023], [1.608, 6.29, 14.875], [9.211, 7.924, 15.649], [5.605, 0.47, 15.301], [5.945, 3.395, 15.812], [1.914, 2.826, 14.806], [0.408, 1.028, 16.591], [9.097, 3.198, 17.952], [8.475, 8.711, 14.264], [6.022, 7.588, 13.93], [0.187, 5.296, 14.765], [6.523, 1.95, 15.022], [2.006, 7.437, 16.2], [5.393, 3.217, 17.572], [9.286, 6.28, 15.058]]}, "run_times": ["melt and quench of 2 cells with the learned potential PET-MAD, 64 runs (168 atoms): 2,081 to 5,471 s each on 4 vCPUs (AMD EPYC, Intel Xeon).", "r²SCAN relaxation, 127 runs (168 atoms): 105 to 749 s each on 16 vCPUs (AMD EPYC, Intel Xeon).", "HSE06 single point, 4 runs (168 atoms): 431 to 1,491 s each on 16 vCPUs (AMD EPYC, Intel Xeon)."]}